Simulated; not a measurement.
{"step": "Ru(chd)(CO)3* → Ru(chd)(CO)2* + CO*", "covered_by": "Al*, 24 in the cell, or 14.9 a nm²", "abbreviations": {"chd": "1,3-cyclohexadiene, C6H8"}, "face": "RuAl(100)", "about": "Part of a network of reactions for the thermal atomic layer deposition of RuAl on itself. The slab was cut from the crystal at rev-vdW-DF2's lattice (a = 2.993 Å), and is 8.8 Å thick, with its lowest 57% of atoms held and Al outermost. In rev-vdW-DF2 it had the lowest surface energy of 8 endings of 5 low-index faces that aren't polar, each in its smallest cell, at chemical potentials midway between those of the film's equilibria with its two neighbouring solids. In rev-vdW-DF2's tests of this slab with Cl, CO and an adatom, a finer k-mesh than the energies' moved an energy of adsorption by up to 0.02 eV (0.9%), a wider cell (where the site was the same) by 0.02 eV (0.9%), and more held layers by 0.02 eV (1.2%), where the percentages are of those energies' mean size.", "method": "Plane-wave PAW DFT in our DFT code. rev-vdW-DF2 made the structures and vibrations, from starts that learned potentials proposed, and r²SCAN+rVV10, optB88-vdW and RPBE are single points on those structures. optB88-vdW is close kin to rev-vdW-DF2, so their agreement shows little. RPBE has no dispersion, so it binds large fragments too weakly, to the slab and to each other. A star marks what is adsorbed. Energies are electronic, with no zero-point energy unless they say so. PET-MAD ran with D3 dispersion. The slab is Al72Ru54, with its lowest 72 atoms held, in a cell of 1.61 nm² by 30 Å, with a dipole correction. Its k-mesh is 2×2 shifted for structures and 3×3 for energies, which are extrapolated from a Gaussian smearing of 0.2 eV. Each energy had a search for lower electronic states. rev-vdW-DF2's also tested for a magnet, and the other methods have spin only where it found one. In a bond or a structure the slab's atoms are marked (s) and the layer's (l), and z is from the slab's highest atom under the layer alone. Atoms count as bonded within 1.22 times the sum of their covalent radii plus 0.1 Å, and hollows of different stacking aren't told apart. Wavenumbers are with the slab held still, so by the reduced mass the stretch of a bond to one of its atoms is too low, by up to about half where that atom is much the lighter. The layer is held still too, so the stretch of a heavy atom's bond to one of its light atoms can be several times too low. The layer serves as the surface. Its atoms stay near their places in the lowest arrangement found in which all touch the slab, and none of the slab's moves by over about 1.8 Å. Each energy is taken against that layer alone. Whatever the equation names is added to the whole layer. Whether such a layer would form, or last at a process's temperature, isn't tested here. Each reactant and product is at its lowest found, in a cell of its own with the whole layer.", "the_layer_alone_in_rev-vdW-DF2": {"copies_by_their_bonds": {"Al to 4 Al and 1 Ru": 12, "Al to 4 Al": 6, "no bond to the slab": 6}, "contacts_of_bonding_length_between_copies": {"Al–Al": 60}}, "search": "The learned potential PET-MAD began 18 scans and 40 guesses with the bonds half made, and refined the lowest. DFT tried 3 of its lowest paths, and a lower one may exist. Moves between sites are taken to be faster than the step.", "known_errors": ["Against 15 barriers of small molecules on Ru, Rh, Ir and NiAl, derived from measurements (three are those of functionals that match molecular beams, one of them RPBE), the mean absolute error was 0.41 eV (46% of the mean size) in rev-vdW-DF2, 0.50 (55%) in r²SCAN+rVV10, 0.35 (39%) in optB88-vdW and 0.16 (18%) in RPBE. On average rev-vdW-DF2 put the 7 from the gas 0.56 eV (77%) too low, the 5 splittings on the surface 0.29 eV (31%) too low and the 3 recombinations 0.28 eV (22%) too high. In rev-vdW-DF2, 29 differences between them of over 0.2 eV (0.87 on average) were 58% off, and 86% had the right sign. So rev-vdW-DF2 missed our pass mark (0.2 eV and 25%, with differences under 50% off and 85% right in sign). RPBE met it. Trends between faces are barely tested. No measured case had a halogen, a precursor or a large ligand, or was on Mo or a silicide.", "In all 26 whole reactions that were checked against tabulated enthalpies (of metal halides, carbonyls and RuO₄), all four methods put the way from the gaseous precursor to the film too far uphill, by a mean 1.6 to 1.9 eV a molecule (47% to 57% of the mean size). Their spread doesn't show this error, and how it's shared among the steps is unknown.", "That check is of clean faces. Among spectators only two values were checked, water's binding among O on Ru and CO's barrier to burning among O on Rh (with 0.44 of a layer, against the measured 0.5), and the mean absolute error was 0.18 eV (20% of the mean size) in rev-vdW-DF2, 0.33 (37%) in r²SCAN+rVV10, 0.18 (21%) in optB88-vdW and 0.27 (30%) in RPBE. These are too few for a pass.", "A lower arrangement may exist. A fragment that is no step's reactant has seldom had such a start.", "Of 161 random states and tops on covered faces, a search twice as long from another seed found one lower by over 0.1 eV for 29 (18%), by 1.12 eV at most, and only a higher one for 25. It found one for 1 of the 2 that had none.", "In 14 random cases with no spin in the narrower cells, VASP's r²SCAN+rVV10 gave the saddles' heights over their two ends within 0.008 eV of this program's on average (1.0% of their mean size), and 0.04 eV at worst."], "outcome": "The top is a saddle that was converged on DFT's forces, with a negative curvature along its mode. DFT relaxations from its two sides gave the structures before and after it. Those could stop at 0.05 eV/Å, so either may be a shelf and no true minimum.", "top_above_the_reactants_eV": {"covered": {"rev-vdW-DF2": 0.06, "r²SCAN+rVV10": -0.09, "optB88-vdW": 0.14, "RPBE": 0.71, "range": "0.80 eV, 320% of their mean size (0.23 eV without RPBE)"}, "clean": {"rev-vdW-DF2": 0.59, "r²SCAN+rVV10": 0.61, "optB88-vdW": 0.63, "RPBE": 0.87}}, "top_above_the_free_molecule_eV": {"covered": {"rev-vdW-DF2": -0.97, "r²SCAN+rVV10": -1.38, "optB88-vdW": -1.08, "RPBE": 1.27, "range": "2.65 eV, 226% of their mean size (0.41 eV without RPBE)", "signs": "differ, but only by RPBE's"}, "clean": {"rev-vdW-DF2": -0.92, "r²SCAN+rVV10": -0.9, "optB88-vdW": -1.06, "RPBE": 0.92}}, "rise_of_the_top_from_the_clean_face_eV": {"rev-vdW-DF2": -0.05, "r²SCAN+rVV10": -0.48, "optB88-vdW": -0.02, "RPBE": 0.34, "range": "0.82 eV, 369% of their mean size (0.46 eV without RPBE)", "signs": "differ, but only by RPBE's"}, "rates": {"about": "By transition-state theory, at kT/h over the highest in free energy of the top and the two sides, with no tunnelling, diffusion or count of equivalent paths. Where two fragments meet, a constant is per site, and is to be multiplied by both coverages. The adsorbate's atoms vibrate harmonically on a rigid slab, with imaginary modes and those under 50 cm⁻¹ raised to that, which understates the entropy of what is loosely bound. They leave out the layer's own vibrations and the entropy of its arrangements. The products apart have no energy here, so no rise to them is counted.", "°C": [200, 300, 400], "forward": {"rev-vdW-DF2_zero_point_change_to_the_top_eV": -0.07, "rev-vdW-DF2_prefactor_over_the_top_at_300_°C_per_s": "9.1e+11", "log10_rate_constant_per_s": {"rev-vdW-DF2": [12.0, 12.0, 12.0], "r²SCAN+rVV10": [13.0, 13.1, 13.1], "optB88-vdW": [11.1, 11.3, 11.4], "RPBE": [5.1, 6.3, 7.2], "range": [7.9, 6.8, 5.9], "range_without_RPBE": [1.9, 1.8, 1.7]}}, "from_the_gas": {"about": "Of an ideal gas that is trapped at every collision, and then either leaves or takes this step, on 15 sites a nm².", "collisions_per_site_and_s_at_10_Pa": [5000.0, 4500.0, 4200.0], "log10_chance_per_collision": {"rev-vdW-DF2": [0.0, 0.0, -0.2], "r²SCAN+rVV10": [0.0, 0.0, 0.0], "optB88-vdW": [0.0, 0.0, 0.0], "RPBE": [-20.6, -18.2, -16.5], "range": [20.6, 18.2, 16.5], "range_without_RPBE": [0.0, 0.0, 0.2]}}}, "in_rev-vdW-DF2": {"apart": {"Ru(chd)(CO)3*": "Ru to 1 Al; C to 3 Al; O to 2 Al"}, "along_the_path": {"before": {"eV_against_the_top_on_the_structures_mesh": -0.01, "parting_Ru1–C18_Å": 2.39, "bonded": "Ru to 3 Al; C to 1 Al; C to 2 Al; O to 2 Al"}, "top": {"eV_against_the_top_on_the_structures_mesh": 0.0, "parting_Ru1–C18_Å": 2.5, "bonded": "Ru to 3 Al; C to 1 Al (×3); C to 4 Al; O to 2 Al"}, "after": {"eV_against_the_top_on_the_structures_mesh": -0.72, "parting_Ru1–C18_Å": 4.17, "bonded": "Ru to 4 Al; C to 1 Al (×2); C to 5 Al; O to 2 Al"}}, "at_the_top": {"bonds_to_the_slab_Å": {"Ru1–Al(l)": [2.57, 2.75, 2.83], "C4–Al(l)": [2.53], "C6–Al(l)": [2.04], "C18–Al(l)": [2.02, 2.02, 2.55], "C18–Al(s)": [2.47], "O19–Al(l)": [1.87, 1.89], "C20–Al(l)": [2.33]}, "own_bonds_Å": {"Ru1–C2": 2.12, "Ru1–C4": 2.45, "C2–C4": 1.46, "C4–C6": 1.53, "C6–C8": 1.54, "C8–C11": 1.53, "Ru1–C14": 2.27, "C2–C14": 1.42, "C11–C14": 1.52, "Ru1–C16": 1.9, "C16–O17": 1.16, "Ru1–C18": 2.5, "C18–O19": 1.49, "Ru1–C20": 1.93, "C20–O21": 1.17}, "bader_charge_e": -4.39, "bader_charges_e": {"Ru1": 0.07, "C2": -0.09, "C4": -0.28, "C6": -0.57, "C8": 0.05, "C11": 0.05, "C14": -0.09, "C16": 0.9, "O17": -1.13, "C18": -1.43, "O19": -1.42, "C20": 0.57, "O21": -1.1}, "work_function_eV": {"the_layer_alone": 4.27, "with_it": 4.0}, "wavenumbers_cm-1": "37 48 60 62 83 89 111 132 158 179 187 213 249 277 299 312 353 386 416 431 444 454 461 475 517 521 534 556 632 704 776 803 845 858 911 924 935 944 1001 1027 1054 1096 1121 1152 1161 1249 1284 1292 1319 1352 1392 1422 1435 1840 1948 2879 2889 2900 2937 2957 3009 3060 3078", "structure_Å": "Ru1 0.00 0.00 4.31; C2 0.64 1.05 6.04; H3 0.05 0.80 6.92; C4 0.36 2.24 5.24; H5 -0.58 2.75 5.50; C6 1.53 3.18 4.96; H7 1.30 4.09 5.55; C8 2.86 2.58 5.46; H9 2.90 2.65 6.56; H10 3.72 3.14 5.06; C11 2.98 1.10 5.08; H12 3.91 0.67 5.48; H13 3.06 1.01 3.98; C14 1.80 0.33 5.65; H15 2.04 -0.57 6.22; C16 0.27 -1.86 4.57; O17 0.46 -2.97 4.86; C18 1.51 -0.09 2.32; O19 2.56 -1.09 2.66; C20 -1.67 -0.11 5.28; O21 -2.36 -0.15 6.23; Al(l) -0.35 -0.47 1.63; Al(l) -2.54 -0.33 3.13; Al(l) -0.54 2.06 2.87; Al(l) 1.74 3.98 3.10; Al(s) 1.71 -0.31 -0.13; Al(l) 1.81 -2.54 1.71; Al(l) 1.85 1.76 1.60; Al(l) 4.03 -0.36 1.76"}}, "notes": ["Ru(chd)(CO)3* is bound differently on the clean face (Ru to 1 Al; C to 1 Al; O to 1 Al (×2)), so the two faces' values are of unlike states.", "Where a top lies below the reactants or the products, the barrier is only the rise to the higher of those.", "In RPBE the reactant lies above the free molecule at this structure, so barriers and rates from that state mean little there."], "doubts": ["Some of these results are doubtful; see the notes after them."], "notes_on_the_results": {"doubts": ["Ru(chd)(CO)3* moves an atom of the slab or the layer by 0.76 Å, so it doesn't simply lie on the face as that was cut.", "On a rigid slab the saddle has no imaginary mode, so its lowest one is left out of the rates.", "The layer itself may not last. In rev-vdW-DF2 a structure of it in which a copy rose out of contact with the slab lay 0.27 eV lower, and was set aside."]}, "run_times": ["a search for a fragment's layers with the learned potential PET-MAD (162 atoms): 1,801 s on 16 vCPUs (AMD EPYC).", "anneals by molecular dynamics, and relaxations with a learned potential, and not DFT (150 atoms): 136 s on one shared H100.", "relaxations with a learned potential, and not DFT (150 atoms): 1 s on one shared H100.", "rev-vdW-DF2 relaxation of a slab in our DFT code, 4 runs (150 atoms): 68 to 233 s each on 16 vCPUs (AMD EPYC, Intel Xeon).", "rev-vdW-DF2 single point on a slab in our DFT code, with a search for lower electronic states, 4 runs (150 to 171 atoms): 82 to 552 s each on 16 vCPUs (AMD EPYC, Intel Xeon).", "a search for a fragment's poses with the learned potential PET-MAD (171 atoms): 1,985 s on 16 vCPUs (AMD EPYC).", "a search for a step's saddles with the learned potential PET-MAD (171 atoms): 2,777 s on 16 vCPUs (Intel Xeon).", "rev-vdW-DF2 search for a saddle and its ends in our DFT code, with the learned potential PET-MAD choosing the steps (171 atoms): 5,179 s on 16 vCPUs (AMD EPYC).", "r²SCAN+rVV10 single point on a slab in our DFT code, with a search for lower electronic states, 2 runs (150 to 171 atoms): 404 to 655 s each on 16 vCPUs (AMD EPYC, Intel Xeon).", "optB88-vdW single point on a slab in our DFT code, with a search for lower electronic states, 2 runs (150 to 171 atoms): 132 to 329 s each on 16 vCPUs (AMD EPYC, Intel Xeon).", "RPBE single point on a slab in our DFT code, with a search for lower electronic states, 2 runs (150 to 171 atoms): 90 to 165 s each on 16 vCPUs (Intel Xeon).", "rev-vdW-DF2 force constants of an adsorbate by finite differences in our DFT code, 4 runs (171 atoms): 1,154 to 2,628 s each on 16 vCPUs (AMD EPYC, Intel Xeon)."]}